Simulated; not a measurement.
{"formula": "Tb", "space_group": "P6_3/mmc", "property": "the elastic constants, and the bulk, shear and Young's moduli", "method": {"name": "small strains, starting from the crystal as relaxed in optB88-vdW", "program": "VASP 6.6.1", "run_in": "optB88-vdW", "as_run": ["VASP strained the relaxed crystal, in optB88-vdW."], "in_general": "The cell is strained slightly along each independent direction, its atoms are relaxed, and the elastic constants are read from the stresses, in the ground state's own method and magnetic order. The moduli are Hill's means for a dense polycrystal at 0 K. They say how a perfect crystal gives at first, and nothing of when it yields or breaks. Our DFT code, VASP or ABINIT gives the forces and stresses, and our own scripts fit the constants to them. Outside our DFT code they also relax the atoms, and they correct VASP's stress for its cutoff.", "caveats": ["Our PAW files hold the 4f electrons of Tb in the core, as those of a trivalent ion, so its 4f moments and levels are left out unless a method treats that shell by name."]}, "notes": ["VASP strained the relaxed crystal, in optB88-vdW."], "structure": {"cell": {"a": 3.583, "c": 5.618}, "sites": [["Tb", "2c", "1/3", "2/3", 0.25]], "relaxed_in": "optB88-vdW", "starting_structure": "a measured one from the Crystallography Open Database"}, "values": {"bulk_modulus_in_GPa": 42, "shear_modulus_in_GPa": 24, "Young's_modulus_in_GPa": 60}, "notes_on_the_results": {"notes": ["Elastic constants in GPa (atoms relaxed under strains of about 2%, x along a and y in the plane of a and b): C₁₁ = 72.8, C₁₂ = 23.9, C₁₃ = 26.0, C₃₃ = 84.8, C₄₄ = 21.3.", "A polycrystal, by Hill's mean: bulk modulus 42.3 GPa, shear modulus 23.6 GPa, Young's modulus 59.7 GPa, Poisson's ratio 0.26."]}, "run_times": {"this_calculation": ["The learned potential PET-OMat, finite-difference Hessian to precondition DFT's relaxation, 4 runs (2 atoms): 1 to 14 s each on 4 vCPUs (Intel Xeon), summing to 29 s.", "VASP, optB88-vdW relaxation in a fixed cell for the elastic constants, 4 runs (2 atoms, 7,935 k-points): from 83 s (1 step) to 6.5 min (3 steps) on 16 vCPUs, summing to 15 min.", "Together these used 4.0 vCPU-hours."]}}